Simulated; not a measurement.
{"formula": "BaBi2B4O10", "space_group": "P2_1/c", "property": "large polarons", "method": {"name": "r²SCAN, by Fröhlich's model and Feynman's solution of it, from the band masses, the Born charges and the vibrations at Γ", "program": "dft", "known_error": "In our tests on six simple semiconductors and halides, the electrons' coupling lay within 20% of the value that follows from measurements in five (listed by Devreese, arXiv:cond-mat/0004497) and was half of it in CuCl (whose measured phonon we took from memory), and holes, edges of d or f bands and compounds of Pb, Bi or Po weren't tested."}, "notes": ["Spin–orbit coupling is left out. Where an edge is made of the levels of Bi, other than s levels, it can change that carrier's mass severalfold, and the other values change with the mass.", "Masses are in electron masses, at the polar phonons' energy from each band edge, and α is the Fröhlich coupling. The model leaves out short-range forces, which can trap a carrier whatever its α.", "Here k is in the reciprocal vectors of the cell that is given.", "The remaining notes are on the crystal's structure and ground state.", "With spin–orbit coupling a gap in r²SCAN is usually too narrow, so it needn't be nearer the real one than the gap without."], "caution": "The crystal's structure or ground state is in some doubt; see the notes after the results.", "values": {"electron_frohlich_coupling": 3.73, "electron_polaron_binding_meV": 218, "electron_polaron_mass_m_e": 3.6, "hole_frohlich_coupling": null, "hole_polaron_binding_meV": null, "hole_polaron_mass_m_e": null, "mean_longitudinal_polar_phonon_meV": 55}, "structure": {"cell": {"a": 10.173, "b": 6.392, "c": 12.491, "beta": 102.99}, "sites": [["Ba", "4e", 0.1276, 0.0936, 0.3765], ["Bi", "4e", 0.273, 0.6493, 0.6283], ["Bi", "4e", 0.4834, 0.178, 0.6169], ["B", "4e", 0.0063, 0.1094, 0.1048], ["B", "4e", 0.1971, 0.1292, 0.659], ["B", "4e", 0.2166, 0.5842, 0.3276], ["B", "4e", 0.3879, 0.2049, 0.8297], ["O", "4e", 0.0556, 0.5818, 0.6374], ["O", "4e", 0.0889, 0.2353, 0.5766], ["O", "4e", 0.1264, 0.6641, 0.3996], ["O", "4e", 0.1323, 0.0083, 0.73], ["O", "4e", 0.2733, 0.5024, 0.0966], ["O", "4e", 0.2874, 0.7272, 0.7982], ["O", "4e", 0.2889, 0.2124, 0.2257], ["O", "4e", 0.313, 0.0653, 0.8885], ["O", "4e", 0.4385, 0.124, 0.4054], ["O", "4e", 0.4959, 0.0965, 0.7901]], "relaxed_in": "r²SCAN", "starting_structure": "a calculated one from the Materials Project"}, "ground_state": {"method": "r²SCAN", "program": "dft", "energy_above_hull_meV_per_atom": 0, "magnetic_order": "none"}, "notes_on_the_results": {"notes": ["ε∞ is 3.85 and ε₀ is 14.0, and 1/ε∞ − 1/ε₀, as a mean over directions, is 0.187. The longitudinal polar modes that screen most lie between 25 and 137 meV. One mean stands for them only roughly.", "Electrons, at a point near k = (0.5, 0.33, 0): the conductivity mass is 1.4, and α uses ⟨√m⟩² = 1.4. Summed over the polar modes, α is 3.73, and with a mean phonon of 55 meV the length √(ħ/2mω) is 7.0 Å. The polaron is bound by 218 meV, and its mass is 3.6. With the band's anisotropy, the coupling adds to the polaron's mass, to first order, as α = 4.19 would in a round band. By direction and band, the masses run from about 0.96 to 5.2 or more, so one mass stands for them only roughly.", "Holes, at a point near k = (0.25, 0.13, 0): the conductivity mass is 3.7, and α uses ⟨√m⟩² = 5.4. Summed over the polar modes, α is 7.29, and with a mean phonon of 56 meV the length √(ħ/2mω) is 3.6 Å. The polaron is bound by 478 meV, and its mass is 180. With the band's anisotropy, the coupling adds to the polaron's mass, to first order, as α = 10.73 would in a round band. By direction and band, the masses run from about 1.5 to 73 or more, so one mass stands for them only roughly. The polaron's binding and mass are unsure, since so strongly coupled a carrier may well trap itself and hop, which a large polaron's model doesn't describe. None of these numbers for the holes counts as a value, since in some directions their band turns back short of the energy at which its mass is fitted, so that the fitted masses jump from one direction to the next.", "Each band within 0.12 eV of an edge is calculated out to 0.4 Å⁻¹ from it, and interpolated smoothly between the calculated directions. The conductivity mass is from the carriers' mean squared speed in those bands, by Boltzmann's weights. Their kT is set to two fifths of the phonons' energy, so that a parabolic band's current would be carried at that energy.", "For the coupling and the range of masses, a band is taken as a parabola in each direction, which understates α and the polaron's mass where it flattens further out. Where it doesn't reach the phonons' energy, the parabola is fitted where it comes nearest to that, and is rough. In the coupling, a split-off band counts by its Boltzmann factor at 300 K, or is left out if it's over 0.04 eV away and flat in some direction. A polaron's mass is the conductivity mass times the factor that Feynman's whole solution gives for the ellipsoid that best fits its band.", "The remaining notes are on the crystal's structure and ground state.", "The ground state's band edges weren't searched for again with spin–orbit coupling, so its gap with that may be too wide.", "Without spin–orbit coupling, a wide gap in r²SCAN of an oxide of Bi is typically within about 10% of the measured edge of absorption."]}, "run_times": {"this_property": ["r²SCAN DFPT Γ-point phonons, permittivity and Born charges with their ground state (68 atoms, 18 k-points, further k-points of its own for the field's response): 7.0 min on 16 vCPUs (AMD EPYC).", "r²SCAN single point with band energies, 4 runs (68 atoms, 18 k-points): from 19 s (bands at 1 k-point) to 5.2 min (bands at 196 k-points) on 16 vCPUs (Intel Xeon), summing to 10 min.", "Together these used 4.7 vCPU-hours."]}}